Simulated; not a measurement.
{"formula": "Co2FeF6", "space_group": "C2/m", "property": "relaxed structure and formation energy", "method": {"name": "r²SCAN+U (U = 2.3 eV on Co and 2.5 eV on Fe)", "program": "dft", "known_error": "On oxides and halides with a U in our tests, it missed measured formation enthalpies by 0.03 eV per atom and volumes by 1% on average. Its competing phases and elements may have used any of our builds. Put on one zero, their energies agreed within 0.13 meV per atom in nine of ten, but about one magnetic run in fifty ended in another state."}, "notes": ["A learned potential took the relaxation's first steps, and DFT finished it. No distortion of lower symmetry was looked for, except any that an order of spins or orbitals brings, so the crystal may be unstable against one.", "The hull is built from a list of measured and predicted phases of these elements, in the same method. Most of those were relaxed by a learned potential and then loosely by DFT, which in a few left the potential's cell as it was.", "The energies of the metals with a U, and of O₂, F₂ and Cl₂, each have a shift that is fitted to measured formation enthalpies.", "In our tests on fluorides of Cr and Co, the method favoured the metal's higher valence by about 0.2 eV per metal atom, which bears on the energy above the hull.", "A label such as F1 counts that element's sites, in the structure's order.", "The formation energy is relative to Co's fitted energy, Fe's fitted energy and F₂'s fitted energy.", "In our tests on five chlorides and bromides, the gap in r²SCAN with a U was up to 1.5 eV too narrow. We have tested no fluoride, whose gap may be several eV too narrow.", "r²SCAN+U can choose the wrong magnetic order, or give one to a crystal that really has none.", "With a U, an order of the d orbitals can distort a crystal far more than it really does."], "caution": "Some of these results are doubtful; see the notes after them.", "structure": {"cell": {"a": 5.183, "b": 9.129, "c": 4.455, "beta": 90.89}, "sites": [["Co", "4g", 0, 0.3331, 0], ["Fe", "2c", 0, 0, 0.5], ["F", "4i", 0.3282, 0, 0.7591], ["F", "8j", 0.1704, 0.1679, 0.239]], "relaxed_in": "r²SCAN+U (U = 2.3 eV on Co and 2.5 eV on Fe)", "before_relaxation": {"source": "a calculated one from the Alexandria database", "space_group": "P-31m", "cell": {"a": 5.29, "c": 4.501}, "sites": [["Co", "2c", "1/3", "2/3", 0], ["Fe", "1b", 0, 0, 0.5], ["F", "6k", 0.3375, 0, 0.2415]]}}, "values": {"formation_energy_eV_per_atom": -2.391, "energy_above_hull_meV_per_atom": 31, "band_gap_eV": 2.59, "gap_is_direct": false, "least_direct_gap_eV": 2.88, "density_g_per_cm3": 4.53, "volume_Å3_per_atom": 11.71, "magnetic_order": "ferrimagnetic", "kind_of_order_is_decided_in_this_method": true, "net_moment_μB_per_formula_unit": 2.0, "dimensions_of_bonding": 3, "is_polar": false, "nearest_neighbours_Å": {"Co–F": 2.03, "Fe–F": 2.04}, "neighbours": {"Co": "6 F (2 at 2.03, 2 at 2.04 and 2 at 2.06 Å) [CoF₆ octahedron, angles 84 to 95°]", "Fe": "6 F (2 at 2.04 and 4 at 2.12 Å) [FeF₆ octahedron]", "F1": "1 Fe at 2.04 Å and 2 Co at 2.06 Å", "F2": "2 Co at 2.03 and 2.04 Å and 1 Fe at 2.12 Å"}, "shortest_distances_of_other_pairs_Å": {"Co–Co": 3.0, "Co–Fe": 3.72}, "lowest_mixture_of_other_formulas": [{"formula": "CoF2", "space_group": "P4_2/mnm", "share_of_atoms": 0.667, "formation_energy_eV_per_atom": -2.363, "structure_is_from": "the Materials Project"}, {"formula": "FeF2", "space_group": "P4_2/mnm", "share_of_atoms": 0.333, "formation_energy_eV_per_atom": -2.537, "structure_is_from": "the Materials Project"}], "energy_above_that_mixture_meV_per_atom": 31}, "notes_on_the_results": {"notes": ["The crystal's relaxation began in space group P-31m with 9 atoms in the primitive cell, and didn't keep that symmetry.", "Through its 6 F, Co shares edges with 3 Co, and corners with 6 Fe. Through its 6 F, Fe shares corners with 12 Co.", "Another structure of this formula, one built by analogy with a form of Ag₂FeF₆, in space group P4_2/mnm, lies 29 meV per atom below the crystal. That structure has a formation energy of −2.419 eV per atom and 11.9 Å³ per atom, and is listed with 18 atoms in its primitive cell. On its own mesh of k-points, that structure's gap is 2.6 eV in r²SCAN+U (a full calculation may find another magnetic order, and a gap that differs by about 1 eV).", "Occupations of the d shells' natural orbitals, out of 1 for each spin, with U = 2.3 eV on Co and 2.5 eV on Fe: Co, majority 1.00 × 5 and minority 1.00 × 2, 0.09 × 2, 0.03; Fe, majority 1.00 × 3, 0.99 × 2 and minority 1.00, 0.09, 0.06, 0.02 × 2.", "The electrons with a U may settle in several states, and this is the lowest that a search found in this cell. The orbitals with a U have less symmetry than the starting structure, and the atoms were free to follow.", "The band gap runs from the top of the valence bands at Γ in the majority spin to the bottom of the conduction bands at Γ in the other. The least direct gap within one spin lies at Γ."]}, "run_times": {"relaxation_and_ground_state": ["The learned potential PET-OMat, first guess at the structure, which DFT may not use (9 atoms): 9 s on 4 vCPUs (Intel Xeon).", "r²SCAN+U single point, 2 runs (9 atoms, 96 k-points, spin-polarised): 42 to 49 s each on 4 vCPUs (Intel Xeon).", "r²SCAN+U search for the lowest filling of the orbitals, 3 runs (9 atoms, 36 k-points, spin-polarised, light settings): 28 s to 4.9 min each on 4 vCPUs (Intel Xeon), summing to 7.2 min.", "r²SCAN+U single point, 21 runs: from 10 s (9 atoms, 64 k-points, light settings) to 45 s (18 atoms, 32 k-points, spin-polarised, light settings) on 4 vCPUs (Intel Xeon), summing to 9.6 min.", "r²SCAN+U relaxation (9 atoms, 96 k-points, spin-polarised, 7 steps): 64 s on 4 vCPUs (Intel Xeon).", "r²SCAN+U relaxation, 4 runs (9 atoms, spin-polarised): from 17 s (90 k-points, 5 steps) to 44 s (336 k-points, 5 steps) on 16 vCPUs (Intel Xeon), summing to 1.8 min.", "r²SCAN+U single point with band energies, 2 runs (9 atoms, 336 k-points, spin-polarised): 17 s (bands at 16 k-points) and 37 s (bands at 151 k-points) on 16 vCPUs (Intel Xeon).", "Together these used 2.0 vCPU-hours."]}}